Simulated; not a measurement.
{"formula": "La3Rh4Ga4", "space_group": "I-43m", "property": "orbital make-up of the electronic states", "method": {"name": "r²SCAN, with Löwdin's projections of the states", "program": "our DFT code", "known_error": "In our tests on 61 crystals, our DFT code and VASP agreed within 0.05 eV on a centre and 1 point on a share nine times in ten, but another choice of orbitals often changes a share by 10 to 60% of itself, and typically moves a centre by 0.1 eV, or by 0.3 for an early metal's d and 0.7 for a metal's p."}, "notes": ["Our DFT code projects the states on free atoms' orbitals, made orthogonal by Löwdin's method, and our own script averages over energy, so counts and shares are approximate.", "A shell's centre is the mean energy of the middle 80% of its filled states, over all its element's atoms, and its marks are the means around their 10% and 90% points. Its count includes its share of the bonds, so a formally empty shell has one too.", "Energies are from the Fermi level, and states are counted down to −12 eV, or −17 for La 5d, Ga 4s and Ga 4p. A shell may have gaps between its marks, so its centre is a mean and needn't be a level. Weight in a distant band can pull a mark far out, and the centre too.", "Densities of states are of both spins, and are converged to about 5%, except beside narrow peaks and in dips. Those at the Fermi level are averaged over about 0.1 eV, so beside a steep edge they take in its tail.", "The rest of the states lies in shells that aren't named, such as most elements' outer s, or in no orbital, as between the atoms. Most metals' empty p shells aren't projected on, so their neighbours' counts and shares take in part of that weight.", "The d shell of La is wide enough to take in part of the neighbours' states, so its weight in the filled states and at the Fermi level can be too high.", "The f shell of La is empty in the free atom, so its count is mixed in from other states, and its weight in the filled states and at the Fermi level depends much on the projection."], "values": {"filled_shells": {"La 5d": {"electrons_per_atom": 2.1, "centre_eV": -2.29, "lower_mark_eV": -6.2, "upper_mark_eV": -0.2}, "La 4f": {"electrons_per_atom": 0.2, "centre_eV": -1.54, "lower_mark_eV": -4.0, "upper_mark_eV": -0.2}, "Rh 4d": {"electrons_per_atom": 8.3, "centre_eV": -2.55, "lower_mark_eV": -4.4, "upper_mark_eV": -1.2}, "Ga 4s": {"electrons_per_atom": 1.2, "centre_eV": -6.56, "lower_mark_eV": -7.5, "upper_mark_eV": -2.5}, "Ga 4p": {"electrons_per_atom": 2.0, "centre_eV": -2.46, "lower_mark_eV": -4.3, "upper_mark_eV": -0.4}}, "states_at_the_fermi_level_per_eV_per_atom": 0.65, "mean_states_per_eV_per_atom_in_ranges_from_the_fermi_level": {"−1.5 to 0 eV": 0.63, "−0.3 to 0 eV": 0.7, "0 to 0.3 eV": 0.46, "0 to 1.5 eV": 0.58}, "shares_at_the_fermi_level_percent": {"La 5d": 33, "Ga 4p": 28, "Rh 4d": 25, "La 4f": 4, "Ga 4s": 3, "the rest": 6}, "states_at_the_fermi_level_per_eV_per_atom_of_its_element": {"La 5d": 0.79, "La 4f": 0.11, "Rh 4d": 0.44, "Ga 4s": 0.055, "Ga 4p": 0.5}}, "structure": {"cell": {"a": 7.694}, "sites": [["La", "6b", 0, 0.5, 0.5], ["Rh", "8c", 0.129, 0.129, 0.129], ["Ga", "8c", 0.3088, 0.3088, 0.3088]], "relaxed_in": "r²SCAN", "starting_structure": "a calculated one from the Alexandria database"}, "ground_state": {"method": "r²SCAN", "program": "our DFT code", "energy_above_hull_meV_per_atom": 46, "magnetic_order": "none"}, "notes_on_the_results": {"notes": ["Within 1.5 eV of the Fermi level the density of states, per eV and atom and averaged over about 0.1 eV, is highest (1.73) at the lower end of that range. Within 1.5 eV of the Fermi level it is lowest (0.12) at −1.15 eV."]}, "run_times": {"this_property": ["Our DFT code, r²SCAN single point with density of states (11 atoms, 7×7×7 k-mesh, 12×12×12 k-mesh for the density of states): 17 s on 16 vCPUs (AMD EPYC)."]}}